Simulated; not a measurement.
{"material": "amorphous SiO₂/largely crystalline HfO₂ with an oxide layer of 75% Cs and 25% Pb", "family": "dipole layers between amorphous silica and largely crystalline hafnia", "design": {"dopant": "Cs", "codopant": "Pb", "share": 25}, "added_cations_1e14_per_cm2": {"Cs": 5.44, "Pb": 1.81}, "method": "Learned potentials made this structure. NEP89 quenched the two films, and PET-MAD relaxed them, and then, with every mass set to 25 u, melted the middle of the stack at 5000 K, held it at 3200 K for 4.5 ps, cooled it to 1400 K in 9 ps and then to 100 K, and relaxed it. r²SCAN at 500 eV (PAW, Γ point, dipole correction) then relaxed it for up to 12 steps, towards 0.12 eV/Å. Atoms tagged 0 stayed where the potentials put them, and those tagged 2 moved as one body. The undoped stacks' and crystalline oxides' values were calculated beforehand in the DFT code, with the same PAW files. A threshold shift is the vacuum step of a blank, which is the same stack with a layer of HfO₂, less this stack's.", "check_against_measurements": "This method missed its check: for six elements, differences between mean shifts were 0.32 V off, where 0.25 was allowed and predicting no change gives 0.44. That supports a large change's direction, and not its size. The other quantities are unchecked. No measured shift was compared for Cs. No measured shift was compared for Pb.", "limits": "There is no silicon channel, gate metal or fixed charge, and the layer was put at the interface by hand. The potentials have no explicit long-range electrostatics. PET-MAD's energies favour large dipoles more than r²SCAN's do, so it probably exaggerates differences between layers. The slab's free faces can set its gap. The melt's height is fixed by an assumed volume for each oxide, which the added thickness mostly repeats.", "note": "This is one small glass. Its step scatters from glass to glass by 0.6 to 1.2 V, depending on the layer, so only the mean of many is a prediction. A state's shares are as the DFT code divides it among the atoms, and another division would give other shares.", "zero_of_the_shifts": "The blank only adds HfO₂ to HfO₂, which should shift nothing, yet its vacuum step lies 0.26 ± 0.05 V from that of the stack with no layer, for an unknown cause. So the zero of these shifts is unsure by about that much, and those from the blank were mostly more negative than the measured ones.", "threshold_shift_of_all_cells_V": {"mean": -2.036, "standard_error": 0.105, "cells": 127, "mean_from_the_stack_with_no_layer": -1.767}, "r2SCAN": {"vacuum_step_hafnia_less_silica_eV": 1.194, "slab_gap_eV": 3.03, "highest_filled_state_shares": {"O": 0.74, "Si": 0.0, "Hf": 0.03, "Cs": 0.01, "Pb": 0.22}, "lowest_empty_state_shares": {"O": 0.67, "Si": 0.2, "Hf": 0.01, "Cs": 0.11, "Pb": 0.01}, "threshold_shift_V": -3.1, "largest_force_left_eV_per_angstrom": 1.739, "dopants": {"Cs": {"effective_coordination_number": 4.35, "oxygen_bond_angstrom": 3.013, "share_of_its_oxygens_on_Si": 0.52, "share_of_its_oxygens_on_Hf": 0.48}, "Pb": {"effective_coordination_number": 2.76, "oxygen_bond_angstrom": 2.185, "share_of_its_oxygens_on_Si": 0.33, "share_of_its_oxygens_on_Hf": 0.67}}, "Si_O_Si_bridges": 46, "oxygens_on_one_Si": 4, "O_O_bonds": 0}, "structure_from_the_learned_potentials": {"cell_angstrom": [10.5, 10.5, 30.0], "elements": "O O O O O Si O Si O O O O Si O Si O Si O Si O O O O Si O Si Si Si O Si O O O Si O Si Si O Si Si O O Si O O Si O Si O O O O O O O Si Si O O O O Si O O O O O O Si O O Si O Hf O O O O Hf Hf O O Hf O O Hf O O Hf O Hf O O O O O Hf O Hf O O O O O O O Hf O O O Hf Hf Hf O O Hf O Hf Hf O O O Hf Hf Hf O O O O O O Hf Hf Hf O O Hf O O O O O O Hf O O Cs Cs O Cs Cs Cs Pb O Cs O Pb", "tags": "0001011101010110011000000001011011100000001011011100110001011111101111011222212112112211212122221211222212212112211212122211112221121112111112121111111111111", "positions_angstrom": [[1.98, 3.914, 7.768], [7.871, 2.614, 7.886], [5.545, 5.747, 6.39], [5.128, 7.926, 10.115], [4.013, 0.08, 5.81], [2.764, 2.025, 11.202], [3.564, 5.359, 10.27], [0.943, 4.457, 11.593], [9.98, 6.447, 5.008], [8.999, 2.054, 12.634], [4.756, 4.007, 8.158], [6.274, 1.013, 11.419], [0.583, 4.335, 8.498], [7.08, 9.574, 9.725], [4.092, 8.602, 11.133], [0.914, 9.46, 8.748], [7.845, 2.907, 6.271], [1.655, 3.035, 11.794], [2.157, 10.363, 9.326], [8.814, 4.104, 5.75], [8.344, 1.584, 5.436], [6.611, 7.559, 8.067], [1.002, 4.284, 5.354], [5.262, 9.753, 6.426], [1.362, 9.98, 6.234], [8.335, 0.04, 5.958], [10.143, 5.045, 5.849], [9.423, 0.467, 13.008], [5.351, 8.254, 5.803], [6.282, 5.129, 11.898], [8.433, 10.065, 11.954], [2.798, 0.661, 8.062], [9.986, 4.48, 12.317], [7.552, 0.23, 10.773], [3.733, 1.393, 12.343], [9.176, 7.733, 5.647], [5.084, 4.227, 6.588], [10.095, 8.07, 6.943], [2.203, 3.553, 6.18], [0.196, 9.522, 7.299], [6.27, 3.27, 6.02], [4.989, 9.603, 8.013], [5.179, 0.619, 12.611], [9.394, 0.018, 7.213], [8.568, 1.114, 9.874], [4.518, 4.121, 9.739], [2.123, 1.965, 5.875], [3.452, 5.836, 11.829], [8.806, 0.202, 14.492], [3.76, 2.764, 10.171], [6.756, 10.362, 6.297], [8.835, 9.25, 5.029], [3.399, 7.446, 12.006], [0.418, 0.075, 12.854], [10.26, 2.956, 8.67], [2.582, 0.539, 6.462], [6.294, 7.138, 6.52], [3.045, 9.319, 10.156], [7.734, 7.048, 5.839], [7.001, 6.511, 11.822], [8.502, 3.59, 10.423], [8.668, 3.508, 12.047], [7.291, 4.063, 12.71], [1.948, 5.476, 12.361], [1.816, 0.995, 10.398], [10.331, 5.324, 7.451], [4.743, 5.224, 12.629], [0.759, 4.928, 10.011], [8.786, 2.556, 9.209], [5.924, 4.351, 10.486], [3.7, 4.014, 5.772], [5.944, 8.707, 8.987], [6.864, 2.49, 19.305], [1.806, 7.402, 23.464], [5.303, 0.718, 24.992], [0.055, 1.032, 23.165], [5.302, 3.526, 24.93], [1.825, 4.902, 20.983], [8.806, 2.151, 23.459], [5.279, 1.164, 19.815], [0.029, 5.295, 19.322], [1.803, 0.719, 24.987], [3.538, 3.839, 20.841], [1.811, 10.212, 21.147], [5.307, 8.779, 24.938], [5.307, 7.403, 23.468], [5.278, 10.182, 21.19], [3.558, 10.5, 19.27], [3.556, 10.067, 24.563], [1.833, 7.673, 21.232], [0.057, 10.069, 24.561], [5.299, 4.92, 21.221], [3.555, 1.033, 23.172], [8.806, 5.966, 24.989], [5.301, 5.965, 24.991], [7.06, 8.811, 22.986], [1.805, 1.167, 19.744], [0.055, 6.285, 23.169], [8.784, 1.189, 19.346], [5.291, 7.676, 21.4], [1.804, 5.965, 24.985], [3.555, 6.286, 23.169], [1.802, 3.526, 24.924], [7.055, 6.286, 23.176], [8.641, 1.277, 17.378], [3.549, 3.555, 22.974], [0.053, 4.815, 24.554], [5.273, 2.407, 21.369], [0.055, 8.806, 22.983], [8.744, 4.947, 20.992], [0.01, 3.866, 20.804], [3.551, 4.816, 24.555], [5.304, 2.151, 23.462], [8.773, 2.424, 21.194], [1.683, 6.593, 17.461], [7.057, 10.069, 24.567], [8.792, 10.211, 20.904], [1.804, 2.15, 23.456], [7.072, 9.1, 20.843], [1.809, 8.777, 24.933], [8.804, 3.527, 24.928], [0.05, 3.557, 22.971], [1.85, 6.413, 19.45], [5.307, 6.406, 19.855], [0.03, 9.115, 20.835], [0.152, 2.518, 19.295], [7.053, 3.56, 22.976], [7.056, 1.036, 23.178], [8.807, 8.778, 24.941], [8.891, 6.623, 17.453], [6.893, 10.487, 19.256], [7.054, 4.816, 24.56], [7.067, 3.806, 20.824], [3.533, 9.05, 20.857], [8.789, 7.691, 21.251], [8.81, 0.72, 24.989], [8.719, 6.432, 19.46], [1.835, 2.396, 21.33], [3.577, 2.478, 19.306], [6.902, 7.747, 19.355], [0.043, 7.825, 19.305], [3.564, 8.809, 22.982], [3.72, 7.743, 19.329], [8.807, 7.405, 23.469], [3.672, 5.24, 19.259], [4.788, 9.55, 12.226], [7.416, 8.103, 14.059], [2.33, 9.524, 14.291], [0.152, 0.028, 19.249], [4.984, 4.03, 16.935], [5.327, 9.082, 17.164], [10.48, 4.137, 16.699], [0.029, 8.0, 17.071], [6.919, 5.238, 19.241], [9.216, 7.321, 10.176], [5.652, 0.665, 14.118], [7.674, 1.715, 15.48]]}, "structure_after_r2SCAN": {"cell_angstrom": [10.5, 10.5, 30.0], "elements": "O O O O O Si O Si O O O O Si O Si O Si O Si O O O O Si O Si Si Si O Si O O O Si O Si Si O Si Si O O Si O O Si O Si O O O O O O O Si Si O O O O Si O O O O O O Si O O Si O Hf O O O O Hf Hf O O Hf O O Hf O O Hf O Hf O O O O O Hf O Hf O O O O O O O Hf O O O Hf Hf Hf O O Hf O Hf Hf O O O Hf Hf Hf O O O O O O Hf Hf Hf O O Hf O O O O O O Hf O O Cs Cs O Cs Cs Cs Pb O Cs O Pb", "tags": "0001011101010110011000000001011011100000001011011100110001011111101111011222212112112211212122221211222212212112211212122211112221121112111112121111111111111", "positions_angstrom": [[1.98, 3.914, 7.768], [7.871, 2.614, 7.886], [5.545, 5.747, 6.39], [5.072, 7.964, 10.11], [4.013, 0.08, 5.81], [2.585, 2.1, 11.132], [3.557, 5.46, 10.213], [0.887, 4.523, 11.58], [9.98, 6.447, 5.008], [9.041, 2.145, 12.564], [4.756, 4.007, 8.158], [6.082, 1.133, 11.199], [0.583, 4.335, 8.498], [7.069, 9.592, 9.705], [4.068, 8.684, 11.135], [0.914, 9.46, 8.748], [7.845, 2.907, 6.271], [1.491, 3.058, 11.815], [2.108, 10.42, 9.327], [8.814, 4.104, 5.75], [8.344, 1.584, 5.436], [6.611, 7.559, 8.067], [1.002, 4.284, 5.354], [5.262, 9.753, 6.426], [1.362, 9.98, 6.234], [8.335, 0.04, 5.958], [10.143, 5.045, 5.849], [9.162, 0.542, 13.125], [5.351, 8.254, 5.803], [6.27, 5.198, 11.823], [8.132, 10.209, 12.042], [2.798, 0.661, 8.062], [9.928, 4.625, 12.283], [7.426, 0.317, 10.724], [3.563, 1.394, 12.189], [9.176, 7.733, 5.647], [5.084, 4.227, 6.588], [10.095, 8.07, 6.943], [2.203, 3.553, 6.18], [0.196, 9.522, 7.299], [6.27, 3.27, 6.02], [4.989, 9.603, 8.013], [5.04, 0.744, 12.445], [9.394, 0.018, 7.213], [8.534, 1.141, 9.876], [4.451, 4.165, 9.718], [2.123, 1.965, 5.875], [3.435, 5.915, 11.777], [8.403, 0.529, 14.535], [3.558, 2.879, 10.111], [6.756, 10.362, 6.297], [8.835, 9.25, 5.029], [3.336, 7.517, 11.956], [0.038, -0.215, 13.046], [10.26, 2.956, 8.67], [2.582, 0.539, 6.462], [6.294, 7.138, 6.52], [3.044, 9.472, 10.192], [7.734, 7.048, 5.839], [6.988, 6.576, 11.688], [8.489, 3.651, 10.377], [8.658, 3.59, 12.002], [7.276, 4.151, 12.643], [1.947, 5.507, 12.32], [1.636, 1.07, 10.322], [10.331, 5.324, 7.451], [4.736, 5.332, 12.575], [0.76, 4.962, 9.99], [8.782, 2.577, 9.212], [5.852, 4.331, 10.48], [3.7, 4.014, 5.772], [5.94, 8.699, 8.995], [5.434, 3.392, 18.986], [0.322, 8.37, 23.17], [3.819, 1.686, 24.697], [-1.429, 2.0, 22.871], [3.818, 4.494, 24.635], [0.359, 5.87, 20.646], [7.322, 3.119, 23.165], [3.788, 2.058, 19.55], [-1.453, 6.207, 18.984], [0.319, 1.687, 24.692], [2.064, 4.784, 20.523], [0.344, 11.175, 20.896], [3.823, 9.747, 24.643], [3.823, 8.371, 23.174], [3.785, 11.138, 20.932], [2.071, 11.421, 19.005], [2.072, 11.035, 24.269], [0.355, 8.628, 20.938], [-1.427, 11.037, 24.267], [3.828, 5.876, 20.901], [2.071, 2.001, 22.877], [7.322, 6.934, 24.695], [3.817, 6.933, 24.697], [5.576, 9.779, 22.692], [0.342, 2.086, 19.48], [-1.429, 7.253, 22.875], [7.338, 2.07, 19.141], [3.814, 8.634, 21.086], [0.32, 6.933, 24.69], [2.071, 7.254, 22.875], [0.318, 4.494, 24.63], [5.571, 7.254, 22.882], [7.253, 1.76, 17.149], [2.065, 4.523, 22.68], [-1.431, 5.783, 24.259], [3.805, 3.37, 21.046], [-1.429, 9.774, 22.689], [7.264, 5.897, 20.679], [-1.463, 4.808, 20.495], [2.068, 5.784, 24.261], [3.82, 3.119, 23.168], [7.298, 3.374, 20.906], [0.223, 7.621, 17.143], [5.573, 11.037, 24.273], [7.328, 11.155, 20.649], [0.32, 3.118, 23.161], [5.585, 10.024, 20.584], [0.325, 9.745, 24.638], [7.32, 4.495, 24.634], [-1.434, 4.525, 22.676], [0.397, 7.368, 19.166], [3.824, 7.349, 19.54], [-1.419, 10.048, 20.587], [-1.352, 3.428, 18.994], [5.57, 4.528, 22.682], [5.572, 2.004, 22.883], [7.323, 9.746, 24.647], [7.391, 7.748, 17.142], [5.426, 11.404, 19.037], [5.57, 5.784, 24.266], [5.596, 4.745, 20.515], [2.053, 9.986, 20.572], [7.316, 8.637, 20.958], [7.326, 1.688, 24.694], [7.263, 7.386, 19.185], [0.347, 3.374, 21.017], [2.102, 3.398, 19.006], [5.456, 8.663, 19.1], [-1.422, 8.723, 19.079], [2.08, 9.777, 22.687], [2.211, 8.654, 19.052], [7.323, 8.373, 23.175], [2.216, 6.147, 18.911], [4.803, 9.617, 12.211], [6.98, 8.212, 14.062], [1.747, 9.194, 14.936], [-1.292, 0.916, 18.983], [3.976, 4.725, 16.835], [5.124, 10.016, 16.711], [9.256, 5.172, 16.467], [-1.403, 9.169, 16.918], [5.45, 6.162, 18.904], [9.578, 7.714, 10.824], [5.516, 0.986, 13.917], [7.164, 2.219, 15.173]]}, "run_times": ["melt and quench of 2 cells with the learned potential PET-MAD, 64 runs (157 atoms): 2,016 to 4,639 s each on 4 vCPUs (AMD EPYC, Intel Xeon).", "r²SCAN relaxation, 127 runs (157 atoms): 111 to 1,214 s each on 16 vCPUs (AMD EPYC, Intel Xeon).", "HSE06 single point, 4 runs (157 atoms): 427 to 659 s each on 16 vCPUs (AMD EPYC)."]}